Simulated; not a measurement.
{"formula": "MnAl6", "space_group": "Cmcm", "property": "magnetic moments under pressure", "method": {"name": "r²SCAN, from cells of slightly less and more volume with the shape and atoms relaxed, at 0 K", "program": "dft", "known_error": "In our tests of r²SCAN on three strongly magnetic metals, the net moment's fall with pressure was within 12% of the measured one in two of them, but three times too small in YFe₂, and in 29 crystals whose d ln m/d ln V was 1 or more, another meta-GGA found no magnetic order in half, and typically differed by a factor of two in the rest."}, "notes": ["The remaining notes are on the crystal's structure and ground state.", "r²SCAN can give a metal moments that are too large, or that the real one lacks, and can choose the wrong order."], "values": {"log_moment_slope_with_log_volume": 5.66, "hydrostatic_bulk_modulus_GPa": 91.0}, "structure": {"cell": {"a": 7.502, "b": 6.427, "c": 8.815}, "sites": [["Mn", "4c", 0, 0.0382, 0.25], ["Al", "8e", 0.1748, 0, 0], ["Al", "8f", 0, 0.3581, 0.1001], ["Al", "8g", 0.1835, 0.7111, 0.25]], "relaxed_in": "r²SCAN", "starting_structure": "a calculated one from the Materials Project"}, "ground_state": {"method": "r²SCAN", "program": "dft", "energy_above_hull_meV_per_atom": 16, "magnetic_order": "antiferromagnetic"}, "notes_on_the_results": {"notes": ["With 2% less and more volume (steps of 0.02 in ln V), and the shape and atoms relaxed, in the same magnetic order, the pressure changes by +1.89 and −1.75 GPa, which is a bulk modulus of 91.0 GPa. Each 1% of volume changes a by 0.29%, b by 0.32% and c by 0.39%.", "The integral of the spin density's size, which is 0.33 μB per atom, changes by −12.34% when squeezed and by +10.32% when stretched, so d ln m/d ln V is 5.66."]}, "run_times": {"this_property": ["r²SCAN relaxation in a fixed cell, 7 runs (14 atoms, 500 k-points, spin-polarised): from 48 s (1 step) to 1.8 min (2 steps) on 16 vCPUs (AMD EPYC), summing to 7.8 min."]}}